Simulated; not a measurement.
{"formula": "Pt2HfIn", "space_group": "P6_3/mmc", "property": "relaxed structure and formation energy", "method": {"name": "r²SCAN", "program": "our DFT code", "known_error": "On alloys and other crystals with few anions or none in our tests, it missed measured formation enthalpies by 0.05 eV per atom and volumes by 1.5% on average. Its competing phases and elements may have used any of our builds. Put on one zero, their energies agreed within 0.13 meV per atom in nine of ten, but about one magnetic run in fifty ended in another state."}, "notes": ["A learned potential took the relaxation's first steps, and DFT finished it. No distortion of lower symmetry was looked for, except any that an order of spins or orbitals brings, so the crystal may be unstable against one.", "The values with spin–orbit coupling rest on a further run, with no atom moved. All the others leave it out. In our tests on six compounds, our DFT code and VASP differed by 0.01 eV per atom on average in the coupling's effect on the formation energy.", "The hull is built from a list of measured and predicted phases of these elements, in the same method. Most of those were relaxed by a learned potential and then loosely by DFT, which in a few left the potential's cell as it was.", "In our tests the cohesive energies of 22 transition metals missed by 0.4 eV per atom on average, and a compound carries its elements' errors in proportion.", "The states at the Fermi level are averaged over about 0.1 eV.", "The formation energy is relative to fcc Pt, hcp Hf and tetragonal In."], "values": {"formation_energy_eV_per_atom": -0.926, "energy_above_hull_meV_per_atom": 50, "cohesive_energy_eV_per_atom": 5.96, "band_gap_eV": 0.0, "states_at_fermi_level_per_eV_per_atom": 0.46, "unenhanced_sommerfeld_coefficient_mJ_per_K2_per_mol_of_atoms": 1.09, "density_g_per_cm3": 15.33, "volume_Å3_per_atom": 18.51, "magnetic_order": "none", "formation_energy_with_spin_orbit_eV_per_atom": -0.912, "band_gap_with_spin_orbit_eV": 0.0, "states_at_fermi_level_with_spin_orbit_per_eV_per_atom": 0.45, "dimensions_of_bonding": 3, "is_polar": false, "nearest_neighbours_Å": {"Pt–In": 2.69, "Pt–Hf": 2.92}, "neighbours": {"Pt": "3 In at 2.69 Å, 4 Pt (1 at 2.73 and 3 at 3.01 Å) and 4 Hf at 2.92 Å", "Hf": "8 Pt at 2.92 Å and 6 In at 3.35 Å", "In": "6 Pt at 2.69 Å and 6 Hf at 3.35 Å"}, "lowest_mixture_of_other_formulas": [{"formula": "Hf7Pt10", "space_group": "Cmce", "share_of_atoms": 0.58, "formation_energy_eV_per_atom": -1.201, "structure_is_by_analogy": true}, {"formula": "PtIn2", "space_group": "Fm-3m", "share_of_atoms": 0.375, "formation_energy_eV_per_atom": -0.608, "structure_is_from": "the Materials Project"}, {"formula": "HfPt3", "space_group": "P6_3/mmc", "share_of_atoms": 0.045, "formation_energy_eV_per_atom": -1.15, "structure_is_from": "the Materials Project"}], "energy_above_that_mixture_meV_per_atom": 50}, "structure": {"cell": {"a": 4.465, "c": 8.577}, "sites": [["Pt", "4f", "1/3", "2/3", 0.5907], ["Hf", "2c", "1/3", "2/3", 0.25], ["In", "2a", 0, 0, 0]], "relaxed_in": "r²SCAN", "before_relaxation": {"source": "a calculated one from the Alexandria database", "space_group": "P6_3/mmc", "cell": {"a": 4.499, "c": 8.602}, "sites": [["Pt", "4f", "1/3", "2/3", 0.5911], ["Hf", "2c", "1/3", "2/3", 0.25], ["In", "2a", 0, 0, 0]]}}, "notes_on_the_results": {"notes": ["Another structure of this formula, one built by analogy with a form of Pd₂HfIn, in space group Fm-3m, lies 24 meV per atom above the crystal.", "No lower state came from starting with parallel or opposed spins."]}, "run_times": {"relaxation_and_ground_state": ["The learned potential PET-MAD, first guess at the structure, which DFT may not use (8 atoms): 19 s on 4 vCPUs (AMD EPYC).", "Our DFT code, r²SCAN single point, 8 runs: from 6 s (8 atoms, 256 k-points, light settings) to 32 s (16 atoms, 128 k-points, spin-polarised, light settings) on 4 vCPUs (AMD EPYC), summing to 2.0 min.", "Our DFT code, r²SCAN single point, 2 runs (16 atoms, 128 k-points, spin-polarised, light settings): 16 s each on 16 vCPUs (AMD EPYC).", "Our DFT code, r²SCAN relaxation (8 atoms, 405 k-points, 5 steps): 19 s on 4 vCPUs (AMD EPYC).", "Our DFT code, r²SCAN single point with band energies (8 atoms, 405 k-points, bands at 147 k-points): 21 s on 4 vCPUs (AMD EPYC).", "Our DFT code, r²SCAN single point with density of states (8 atoms, 196 k-points, 1,568-point k-mesh for the density of states): 17 s on 4 vCPUs (AMD EPYC).", "Our DFT code, r²SCAN+SOC single point with density of states (8 atoms, 196 k-points, 1,568-point k-mesh for the density of states): 20 s on 16 vCPUs (AMD EPYC).", "Together these used 27 vCPU-minutes."]}}